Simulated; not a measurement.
{"formula": "Na3Ti2VSe6", "space_group": "C2/m", "property": "band gap", "method": {"name": "HSE06, without phonons or spin–orbit coupling", "program": "dft", "known_error": "In our tests on 44 magnetic insulators of 3d metals, HSE06 missed the measured gap, mostly an edge of absorption, by 0.7 eV on average, and was usually too wide."}, "notes": ["The least direct gap is taken within one spin.", "HSE06 can open a false gap in a magnetic chalcogenide, pnictide or intermetallic compound of V, Cr, Fe, Co or Ni that is really a metal, or make a real gap far too wide: in one of our tests three times the measured one.", "Coordinates of k are in the reciprocal axes of the conventional cell.", "The remaining notes are on the crystal's structure and ground state.", "r²SCAN can choose the wrong magnetic order, or give one to a crystal that really has none."], "caution": "The crystal's structure or ground state is in some doubt; see the notes after the results.", "values": {"band_gap_eV": 0.87, "gap_type": "indirect", "valence_top_at": "zone-boundary point k = (0, 1, 0)", "conduction_bottom_at": "Γ", "least_direct_gap_eV": 0.96, "least_direct_gap_at": "zone-boundary point k = (0, 1, 0)"}, "structure": {"cell": {"a": 6.467, "b": 11.383, "c": 7.232, "beta": 107.41}, "sites": [["Na", "2a", 0, 0, 0], ["Na", "4g", 0, 0.3277, 0], ["Ti", "4h", 0, 0.1518, 0.5], ["V", "2d", 0, 0.5, 0.5], ["Se", "4i", 0.2437, 0, 0.7238], ["Se", "8j", 0.2366, 0.3308, 0.7062]], "relaxed_in": "r²SCAN", "starting_structure": "a calculated one from the Alexandria database"}, "ground_state": {"method": "r²SCAN", "program": "dft", "energy_above_hull_meV_per_atom": 0, "band_gap_eV": 0.19, "magnetic_order": "ferromagnetic", "kind_of_order_is_decided_in_this_method": false}, "notes_on_the_results": {"notes": ["Both edges belong to the majority spin.", "The remaining notes are on the crystal's structure and ground state.", "The magnetic order is undecided, since the lowest states are too close to rank with confidence.", "The gap depends on the order: in r²SCAN and on the same k-points, another state, with opposed spins and no net moment, has a gap that is 0.11 eV wider.", "Calculated moments can open a gap as narrow as this crystal's in one that is really a metal, as r²SCAN's do in TaSe₂, though a real gap may also be wider."]}, "run_times": {"this_property": ["HSE06 single point with band energies, 3 runs (12 atoms, 30 k-points, bands at 5 k-points, spin-polarised): 32 to 81 s each on 16 vCPUs, summing to 3.0 min.", "PBEsol+U single point, 6 runs (12 atoms, 18 k-points, spin-polarised): 13 to 21 s each on 4 vCPUs (Intel Xeon), summing to 1.7 min.", "PBEsol+U search for the lowest filling of the orbitals (12 atoms, 18 k-points, spin-polarised, light settings): 2.7 min on 4 vCPUs (Intel Xeon).", "Together these used 66 vCPU-minutes."]}}